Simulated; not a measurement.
{"formula": "EuSiF6", "space_group": "R-3m", "property": "Mössbauer parameters", "of": {"nucleus": "151Eu"}, "method": {"name": "r²SCAN", "program": "dft", "known_error": "In our tests its isomer shifts missed 26 measured ones by 1.3 mm/s on average, of a range of 14."}, "notes": ["The parameters are for atoms at rest. Velocities are for the γ ray of 21.54 keV. The coupling is eQVzz, for the ground level's tabulated quadrupole moment Q of +903 mb (Stone, IAEA, INDC(NDS)-0833, 2021).", "The isomer shift is against EuF₃, from the density at the nucleus by a straight line that is fitted to the measured shifts of 26 sites. It spreads the shifts of Eu(II) about half as widely again as they are measured. For Eu(III) it has held only in oxides and a fluoride. Beside Cl and Br, r²SCAN left that ion partly divalent, and its shift 4 mm/s too low. We haven't compared this nucleus's calculated couplings with measured ones.", "Spin–orbit coupling is left out, which can move the gradients at and beside Eu. In our tests it moved some heavy elements' by next to nothing, and Bi's in Bi₂Se₃ by over half.", "The gradients are those of the magnetic state, whose order, uneven filling of the orbitals or slight distortion can give a site a gradient or an asymmetry that the structure's symmetry forbids.", "The remaining notes are on the crystal's structure and ground state.", "r²SCAN can make the volume of a compound of divalent Eu 5% too small.", "Going by its formulas, the lowest mixture of competing phases holds more trivalent Eu than the crystal does. r²SCAN binds that ion too weakly, and so puts the crystal too low against that mixture, by up to about 30 meV per atom.", "r²SCAN puts europium's filled 4f states too high, so the real gap may be much wider than r²SCAN's.", "r²SCAN can choose the wrong magnetic order, or give one to a crystal that really has none."], "caution": "The crystal's structure or ground state is in some doubt; see the notes after the results.", "values": {"sites": {"Eu": {"isomer_shift_mm_per_s": -16.9, "quadrupole_coupling_mm_per_s": 1.73, "Vzz_1e21_V_per_m2": 1.37, "asymmetry": 0, "Vzz_axis": "along c"}}}, "structure": {"cell": {"a": 6.981, "c": 6.664}, "sites": [["Eu", "3a", 0, 0, 0], ["Si", "3b", 0, 0, 0.5], ["F", "18h", 0.1128, 0.8872, 0.6504]], "relaxed_in": "r²SCAN", "starting_structure": "a calculated one, made by putting other elements into a structure from the Materials Project or the Crystallography Open Database and relaxing it with the learned potential PET-OMat"}, "ground_state": {"method": "r²SCAN", "program": "dft", "energy_above_hull_meV_per_atom": 0, "magnetic_order": "ferromagnetic", "kind_of_order_is_decided_in_this_method": false}, "notes_on_the_results": {"notes": ["No hyperfine field is given, since in our tests at Eu and Gd its contact part was 3 to 8 times the whole measured field.", "The remaining notes are on the crystal's structure and ground state.", "The magnetic order is undecided, since the lowest states are too close to rank with confidence.", "The gap depends on the order: in r²SCAN and on the same k-points, another state, with opposed spins and no net moment, has a gap that is 0.18 eV wider."]}, "run_times": {"this_property": ["r²SCAN single point with electric field gradients (8 atoms, 8×8×8 k-mesh, spin-polarised): 48 s on 4 vCPUs (Intel Xeon)."]}}